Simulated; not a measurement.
{"formula": "Ca5AgO6", "space_group": "C2/m", "property": "relaxed structure and formation energy", "method": {"name": "r²SCAN", "program": "dft", "known_error": "On oxides and halides in our tests, it missed measured formation enthalpies by 0.07 eV per atom and volumes by 1% on average. Its competing phases and elements may have used any of our builds. Put on one zero, their energies agreed within 0.13 meV per atom in nine of ten, but about one magnetic run in fifty ended in another state."}, "notes": ["A learned potential took the relaxation's first steps, and DFT finished it. No distortion of lower symmetry was looked for, except any that an order of spins or orbitals brings, so the crystal may be unstable against one.", "The hull is built from a list of measured and predicted phases of these elements, in the same method. Most of those were relaxed by a learned potential and then loosely by DFT, which in a few left the potential's cell as it was.", "In our tests the cohesive energies of 22 transition metals missed by 0.4 eV per atom on average, and a compound carries its elements' errors in proportion.", "A label such as Ca1 counts that element's sites, in the structure's order.", "The formation energy is relative to fcc Ag, fcc Ca and O₂ molecules.", "Our list of phases has no other structure of this formula, so none was compared.", "Its gap is called direct or indirect in the zone of the magnetic cell, which is twice as large as the crystal's primitive cell and folds its bands.", "r²SCAN can choose the wrong magnetic order, or give one to a crystal that really has none."], "caution": "Some of these results are doubtful; see the notes after them.", "structure": {"cell": {"a": 5.944, "b": 9.978, "c": 5.945, "beta": 112.01}, "sites": [["Ag", "2a", 0, 0, 0], ["Ca", "2d", 0, 0.5, 0.5], ["Ca", "4g", 0, 0.3359, 0], ["Ca", "4h", 0, 0.1619, 0.5], ["O", "4i", 0.2662, 0, 0.7306], ["O", "8j", 0.2445, 0.1669, 0.2465]], "relaxed_in": "r²SCAN", "before_relaxation": {"source": "a calculated one from the Alexandria database", "space_group": "C2/m", "cell": {"a": 6.006, "b": 10.092, "c": 6.005, "beta": 111.96}, "sites": [["Ag", "2a", 0, 0, 0], ["Ca", "2d", 0, 0.5, 0.5], ["Ca", "4g", 0, 0.3356, 0], ["Ca", "4h", 0, 0.1615, 0.5], ["O", "4i", 0.2667, 0, 0.7306], ["O", "8j", 0.2467, 0.1684, 0.2484]]}}, "values": {"formation_energy_eV_per_atom": -2.684, "energy_above_hull_meV_per_atom": 40, "cohesive_energy_eV_per_atom": 5.21, "band_gap_eV": 0.62, "gap_is_direct": false, "least_direct_gap_eV": 0.66, "density_g_per_cm3": 4.11, "volume_Å3_per_atom": 13.62, "magnetic_order": "antiferromagnetic", "kind_of_order_is_decided_in_this_method": true, "net_moment_μB_per_formula_unit": 0.0, "dimensions_of_bonding": 3, "is_polar": false, "nearest_neighbours_Å": {"Ca–O": 2.29, "Ag–O": 2.33}, "neighbours": {"Ag": "6 O (4 at 2.33 and 2 at 2.64 Å) [AgO₆ octahedron, uneven bonds]", "Ca1": "6 O (2 at 2.29 and 4 at 2.37 Å) [CaO₆ octahedron]", "Ca2": "6 O (4 at 2.35 and 2 at 2.47 Å) [CaO₆ octahedron, angles 87 to 94°]", "Ca3": "6 O (2 at 2.32, 2 at 2.40 and 2 at 2.46 Å) [CaO₆ octahedron, angles 87 to 95°]", "O1": "5 Ca (1 at 2.29, 2 at 2.32 and 2 at 2.35 Å) and 1 Ag at 2.64 Å", "O2": "1 Ag at 2.33 Å and 5 Ca at 2.35 to 2.47 Å"}, "shortest_distances_of_other_pairs_Å": {"Ca–Ca": 3.23, "Ag–Ca": 3.32}, "lowest_mixture_of_other_formulas": [{"formula": "CaO", "space_group": "Fm-3m", "share_of_atoms": 0.667, "formation_energy_eV_per_atom": -3.219, "structure_is_from": "the Materials Project"}, {"formula": "CaAgO2", "space_group": "C2/m", "share_of_atoms": 0.333, "formation_energy_eV_per_atom": -1.736, "structure_is_by_analogy": true}], "energy_above_that_mixture_meV_per_atom": 40}, "notes_on_the_results": {"notes": ["Through its 6 O, Ag shares edges with 12 Ca, and corners with 6 Ca. Through their 6 O, Ca1 and Ca3 each share edges with 2 Ag and 10 Ca, and corners with 2 Ag and 4 Ca (Ca–O–Ca 171 to 179°). Through its 6 O, Ca2 shares edges with 3 Ag and 9 Ca, and corners with 6 Ca (Ca–O–Ca 171 to 179°).", "The relaxed crystal is itself among the listed phases, one from Alexandria.", "Without a U, the gap in r²SCAN of a compound with moments on an open d shell can be several times too narrow."]}, "run_times": {"relaxation_and_ground_state": ["The learned potential PET-MAD, first guess at the structure, which DFT may not use (12 atoms): 12 s on 4 vCPUs (AMD EPYC).", "r²SCAN single point, 5 runs (12 atoms): from 10 s (96 k-points, light settings) to 20 s (144 k-points, spin-polarised, light settings) on 4 vCPUs (AMD EPYC), summing to 86 s.", "r²SCAN single point, 10 runs (spin-polarised): from 7 s (12 atoms, 150 k-points, light settings) to 15 s (24 atoms, 147 k-points) on 16 vCPUs (AMD EPYC), summing to 2.0 min.", "r²SCAN relaxation (12 atoms, 252 k-points, spin-polarised, 7 steps): 22 s on 16 vCPUs (AMD EPYC).", "r²SCAN single point with band energies, 3 runs (24 atoms, 147 k-points, spin-polarised): from 23 s (bands at 15 k-points) to 50 s (bands at 132 k-points) on 16 vCPUs (AMD EPYC), summing to 1.7 min.", "Together these used 72 vCPU-minutes."]}}